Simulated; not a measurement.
{"formula": "Fe2NiSi", "space_group": "I4/mmm", "property": "relaxed structure and formation energy", "method": {"name": "r²SCAN", "program": "dft", "known_error": "On magnetic metals in our tests, it missed measured formation enthalpies by 0.08 eV per atom and volumes by 2% on average. Its competing phases and elements may have used any of our builds. Put on one zero, their energies agreed within 0.13 meV per atom in nine of ten, but about one magnetic run in fifty ended in another state."}, "notes": ["A learned potential took the relaxation's first steps, and DFT finished it. No distortion of lower symmetry was looked for, except any that an order of spins or orbitals brings, so the crystal may be unstable against one.", "The hull is built from a list of measured and predicted phases of these elements, in the same method. Most of those were relaxed by a learned potential and then loosely by DFT, which in a few left the potential's cell as it was.", "In our tests the cohesive energies of 22 transition metals missed by 0.4 eV per atom on average, and a compound carries its elements' errors in proportion.", "The states at the Fermi level are averaged over about 0.1 eV.", "The formation energy is relative to ferromagnetic bcc Fe, ferromagnetic fcc Ni and diamond Si.", "r²SCAN puts the magnetic metals Cr, Fe and Co too low in energy beside many of their compounds, so one that has been made can seem unstable, most of all where that element is among its competing phases. In our tests, the formation energies of CoSb, Co₂P, Zr₂Co, HfCo₂, FeGe, FeSi and Cr₃Si lay about 0.1 to 0.2 eV per atom above measured ones, but those of Pt's alloys with Cr or Fe (CrPt₃, FePt, FePt₃ and Fe₃Pt) lay about as far below.", "r²SCAN can give a metal moments that are too large, or that the real one lacks, and can choose the wrong order."], "values": {"formation_energy_eV_per_atom": -0.286, "energy_above_hull_meV_per_atom": 31, "cohesive_energy_eV_per_atom": 4.95, "band_gap_eV": 0.0, "states_at_fermi_level_per_eV_per_atom": 0.34, "unenhanced_sommerfeld_coefficient_mJ_per_K2_per_mol_of_atoms": 0.8, "density_g_per_cm3": 7.42, "volume_Å3_per_atom": 11.11, "magnetic_order": "ferromagnetic", "kind_of_order_is_decided_in_this_method": true, "net_moment_μB_per_formula_unit": 5.11, "dimensions_of_bonding": 3, "is_polar": false, "nearest_neighbours_Å": {"Fe–Fe": 2.43, "Ni–Si": 2.43}, "neighbours": {"Fe": "4 Fe at 2.43 Å, 4 Ni at 2.55 Å and 4 Si at 2.55 Å [cuboctahedron]", "Ni": "4 Si at 2.43 Å and 8 Fe at 2.55 Å [cuboctahedron]", "Si": "4 Ni at 2.43 Å and 8 Fe at 2.55 Å [cuboctahedron]"}, "shortest_distances_of_other_pairs_Å": {"Ni–Ni": 3.44, "Si–Si": 3.44}, "lowest_mixture_of_other_formulas": [{"formula": "Fe5NiSi2", "space_group": "P-4m2", "share_of_atoms": 0.571, "formation_energy_eV_per_atom": -0.275, "structure_is_by_analogy": true}, {"formula": "Ni2Si", "space_group": "Pnma", "share_of_atoms": 0.268, "formation_energy_eV_per_atom": -0.529, "structure_is_from": "the Materials Project"}, {"formula": "Fe8Si", "space_group": "C2/m", "share_of_atoms": 0.161, "formation_energy_eV_per_atom": -0.115, "structure_is_from": "our own calculations"}], "energy_above_that_mixture_meV_per_atom": 31}, "measured": ["Measured on Fe2NiSi (inverse Heusler, Hg2CuTi type, F-43m): saturation moment per atom 1.025 μB (SQUID magnetometry)."], "structure": {"cell": {"a": 3.438, "c": 7.519}, "sites": [["Fe", "4d", 0, 0.5, 0.25], ["Ni", "2a", 0, 0, 0], ["Si", "2b", 0, 0, 0.5]], "relaxed_in": "r²SCAN", "before_relaxation": {"source": "a calculated one from the Alexandria database", "space_group": "I4/mmm", "cell": {"a": 3.481, "c": 7.409}, "sites": [["Fe", "4d", 0, 0.5, 0.25], ["Ni", "2a", 0, 0, 0], ["Si", "2b", 0, 0, 0.5]]}}, "notes_on_the_results": {"notes": ["Another structure of this formula, one from the Materials Project in space group F-43m, lies 18 meV per atom below the crystal. That structure has a formation energy of −0.304 eV per atom and 11.2 Å³ per atom, and is listed with 4 atoms in its primitive cell. On its own mesh of k-points, that structure's gap is zero in r²SCAN."]}, "run_times": {"relaxation_and_ground_state": ["The learned potential PET-OMat, first guess at the structure, which DFT may not use (4 atoms): 14 s on 4 vCPUs (AMD EPYC).", "r²SCAN single point, 11 runs: from 5 s (4 atoms, 200 k-points, spin-polarised) to 35 s (16 atoms, 256 k-points, spin-polarised, light settings) on 4 vCPUs, summing to 2.6 min.", "r²SCAN single point, 3 runs (spin-polarised, light settings): from 7 s (8 atoms, 512 k-points) to 14 s (16 atoms, 256 k-points) on 16 vCPUs, summing to 30 s.", "r²SCAN relaxation (4 atoms, 864 k-points, spin-polarised, 6 steps): 17 s on 4 vCPUs (Intel Xeon).", "r²SCAN relaxation, 6 runs (spin-polarised): from 15 s (4 atoms, 4,800 k-points, 4 steps) to 30 s (8 atoms, 432 k-points, 6 steps) on 16 vCPUs (AMD EPYC), summing to 2.4 min.", "r²SCAN single point (4 atoms, 972 k-points, spin-polarised, light settings): 29 s on 4 vCPUs (Intel Xeon).", "r²SCAN relaxation, with its SCF unconverged (4 atoms, 864 k-points, spin-polarised, 3 steps): 3.1 min on 4 vCPUs (AMD EPYC).", "r²SCAN relaxation (4 atoms, 864 k-points, spin-polarised, 8 steps): 2.5 min on 16 vCPUs (AMD EPYC).", "r²SCAN single point with band energies (4 atoms, 4,800 k-points, bands at 399 k-points, spin-polarised): 9 s on 16 vCPUs (AMD EPYC).", "Together these used 1.9 vCPU-hours."]}}